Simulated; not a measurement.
{"material": "CuAu(101) on PtSi(210) (MnP structure)", "family": "metal films on silicides and a germanide", "design": {"metal": "CuAu(101)", "substrate": "PtSi(210)"}, "interface": "CuAu(101) on PtSi(210) (MnP structure)", "metal_structure": "L1₀", "model": "A clean film on a clean face, at 0 K. It is strained to a common cell with at least six of its atoms to a layer, and never to a smaller one or a multiple of that, even where the two lattices match, so it usually meets the face at many different sites. The work of adhesion is the work to part them, or twice the metal's surface energy if that is less. The contact angle follows from it by the Young–Dupré equation.", "method": "r²SCAN+rVV10 with PAW at 450 eV, in the DFT code. The learned potential PET-MAD searched for the face's reconstruction and the film's placing, and DFT relaxed the lowest that it found, with the ceramic's lower half held and the film's outer layers rigid. There is no dipole correction. Each material's crystal and surface energy, and an insulator's band edges, were calculated once beforehand, and aren't among this design's timed runs.", "check_against_measurements": {"summary": "No measurement of wetting was found for these crystals, so the values are unchecked. On insulating oxides and halides, the same method's changes were 0.73 J/m² off, against 0.84 for predicting none.", "properties": {}}, "warnings": ["The film is perfectly ordered, and none of its elements is let gather at a face. Its contact angle is only formal."], "work_of_adhesion_J_per_m2": 2.45, "work_to_part_J_per_m2": 2.45, "work_to_part_before_sides_relax_J_per_m2": 2.69, "work_to_part_by_PET_MAD_J_per_m2": 1.88, "given_back_as_sides_relax_J_per_m2": {"film": 0.17, "ceramic": 0.07}, "contact_angle_degrees": 42, "metal_surface_energy_J_per_m2": 1.41, "ceramic_surface_energy_mean_of_both_faces_J_per_m2": 1.63, "first_layer_above_highest_ceramic_atom_angstrom": 1.77, "first_layer_to_nearest_ceramic_atom": {"Au–Si": {"least_angstrom": 2.45, "mean_angstrom": 2.91, "film_atoms": 4, "film_atoms_near_the_least": 2, "near_means_within_angstrom": 0.35}, "Au–Pt": {"least_angstrom": 2.74, "mean_angstrom": 2.84, "film_atoms": 4, "film_atoms_near_the_least": 4, "near_means_within_angstrom": 0.35}, "Cu–Si": {"least_angstrom": 2.29, "mean_angstrom": 2.42, "film_atoms": 4, "film_atoms_near_the_least": 4, "near_means_within_angstrom": 0.35}, "Cu–Pt": {"least_angstrom": 2.63, "mean_angstrom": 2.72, "film_atoms": 4, "film_atoms_near_the_least": 4, "near_means_within_angstrom": 0.35}}, "in_the_top_angstrom_of_a_cell_of_the_bare_face": "2 Si and 2 Pt", "area_angstrom2": 54.1, "film_principal_strains": [0.0428, 0.0053], "angle_as_laid_between_film_shortest_in_plane_bond_and_face_shortest_repeat_degrees": 56.9, "k_mesh": [4, 3, 1], "crystals": ["PtSi is indexed in Pnma, with a = 5.602 Å, b = 3.598 Å, c = 5.934 Å, as DFT relaxed it. It started from the Crystallography Open Database's entry 2106969, which PET-MAD relaxed first.", "CuAu is indexed in P4/mmm, with a = 2.845 Å, c = 3.533 Å, as DFT relaxed it. It started from the Crystallography Open Database's entry 9004223, which PET-MAD relaxed first."], "structure_relaxed_by_PET_MAD": {"cell_angstrom": [[0.0, 5.934, 0.0], [-9.12, 0.0, 0.0], [0.0, 0.0, 27.582]], "elements": ["Si", "Si", "Pt", "Pt", "Pt", "Pt", "Si", "Si", "Si", "Si", "Pt", "Pt", "Pt", "Pt", "Si", "Si", "Si", "Si", "Pt", "Pt", "Pt", "Pt", "Si", "Si", "Si", "Si", "Pt", "Pt", "Pt", "Pt", "Si", "Si", "Cu", "Cu", "Cu", "Cu", "Au", "Au", "Au", "Au", "Cu", "Cu", "Cu", "Cu", "Au", "Au", "Au", "Au", "Cu", "Cu", "Cu", "Cu", "Au", "Au", "Au", "Au", "Cu", "Cu", "Cu", "Cu", "Au", "Au", "Au", "Au"], "positions_angstrom": [[-1.328, 3.705, 5.5], [-5.888, 5.193, 5.501], [-3.506, 4.781, 5.881], [-8.067, 4.117, 5.883], [-4.966, 1.045, 6.846], [-0.406, 1.92, 6.846], [-2.42, 0.64, 6.981], [-6.98, 2.326, 6.982], [-8.96, 5.568, 7.447], [-4.399, 3.331, 7.444], [-6.331, 4.703, 8.015], [-1.772, 4.196, 8.015], [-7.828, 1.145, 8.986], [-3.268, 1.822, 8.986], [-5.278, 0.489, 9.333], [-0.718, 2.478, 9.333], [-7.184, 3.415, 9.806], [-2.626, 5.485, 9.803], [-0.054, 4.779, 10.132], [-4.616, 4.121, 10.132], [-1.524, 1.192, 11.168], [-6.083, 1.77, 11.17], [-8.069, 0.41, 11.648], [-3.511, 2.55, 11.647], [-5.461, 5.383, 12.042], [-0.899, 3.511, 12.043], [-2.898, 4.804, 12.29], [-7.455, 4.09, 12.295], [-4.38, 1.132, 13.326], [-8.94, 1.824, 13.327], [-1.911, 0.535, 13.668], [-6.469, 2.422, 13.67], [-2.98, 7.339, 15.549], [-7.547, 7.488, 15.552], [-2.937, 4.729, 15.154], [-7.496, 4.154, 15.162], [-5.417, 5.841, 15.567], [-9.546, 5.841, 15.524], [-4.989, 8.979, 15.53], [-9.972, 8.981, 15.575], [-5.051, 7.379, 17.703], [-9.611, 7.44, 17.702], [-5.052, 4.462, 17.743], [-9.611, 4.433, 17.743], [-2.719, 5.907, 17.688], [-7.362, 5.892, 17.634], [-2.803, 8.932, 17.634], [-7.277, 8.918, 17.69], [-2.361, 7.413, 19.866], [-6.921, 7.413, 19.866], [-2.361, 4.446, 19.866], [-6.921, 4.446, 19.866], [-4.641, 5.929, 19.866], [-9.201, 5.929, 19.866], [-4.641, 8.896, 19.866], [-9.201, 8.896, 19.866], [-4.155, 7.413, 22.082], [-8.715, 7.413, 22.082], [-4.155, 4.446, 22.082], [-8.715, 4.446, 22.082], [-1.875, 5.929, 22.082], [-6.435, 5.929, 22.082], [-1.875, 8.896, 22.082], [-6.435, 8.896, 22.082]]}, "structure_relaxed_by_DFT": {"cell_angstrom": [[0.0, 5.934, 0.0], [-9.12, 0.0, 0.0], [0.0, 0.0, 27.582]], "elements": ["Si", "Si", "Pt", "Pt", "Pt", "Pt", "Si", "Si", "Si", "Si", "Pt", "Pt", "Pt", "Pt", "Si", "Si", "Si", "Si", "Pt", "Pt", "Pt", "Pt", "Si", "Si", "Si", "Si", "Pt", "Pt", "Pt", "Pt", "Si", "Si", "Cu", "Cu", "Cu", "Cu", "Au", "Au", "Au", "Au", "Cu", "Cu", "Cu", "Cu", "Au", "Au", "Au", "Au", "Cu", "Cu", "Cu", "Cu", "Au", "Au", "Au", "Au", "Cu", "Cu", "Cu", "Cu", "Au", "Au", "Au", "Au"], "positions_angstrom": [[-1.328, 3.705, 5.5], [-5.888, 5.193, 5.501], [-3.506, 4.781, 5.881], [-8.067, 4.117, 5.883], [-4.966, 1.045, 6.846], [-0.406, 1.92, 6.846], [-2.42, 0.64, 6.981], [-6.98, 2.326, 6.982], [-8.96, 5.568, 7.447], [-4.399, 3.331, 7.444], [-6.331, 4.703, 8.015], [-1.772, 4.196, 8.015], [-7.828, 1.145, 8.986], [-3.268, 1.822, 8.986], [-5.278, 0.489, 9.333], [-0.718, 2.478, 9.333], [-7.231, 3.424, 9.791], [-2.672, 5.476, 9.792], [-0.093, 4.771, 10.135], [-4.655, 4.128, 10.136], [-1.586, 1.211, 11.135], [-6.147, 1.754, 11.136], [-8.123, 0.412, 11.605], [-3.563, 2.552, 11.605], [-5.539, 5.356, 12.076], [-0.978, 3.543, 12.074], [-2.988, 4.808, 12.289], [-7.55, 4.09, 12.289], [-4.449, 1.171, 13.271], [-9.01, 1.793, 13.271], [-1.98, 0.537, 13.611], [-6.54, 2.427, 13.611], [-3.003, 7.377, 15.452], [-7.559, 7.452, 15.452], [-2.988, 4.665, 15.102], [-7.549, 4.23, 15.102], [-5.401, 5.817, 15.498], [-9.633, 5.887, 15.484], [-5.073, 8.942, 15.485], [-9.963, 9.009, 15.5], [-5.125, 7.374, 17.622], [-9.684, 7.451, 17.623], [-5.13, 4.451, 17.668], [-9.69, 4.441, 17.667], [-2.79, 5.912, 17.576], [-7.423, 5.887, 17.521], [-2.863, 8.938, 17.523], [-7.35, 8.914, 17.577], [-2.356, 7.413, 19.746], [-6.917, 7.413, 19.746], [-2.356, 4.446, 19.746], [-6.917, 4.446, 19.746], [-4.637, 5.929, 19.746], [-9.197, 5.929, 19.746], [-4.637, 8.896, 19.746], [-9.197, 8.896, 19.746], [-4.151, 7.413, 21.962], [-8.711, 7.413, 21.962], [-4.151, 4.446, 21.962], [-8.711, 4.446, 21.962], [-1.871, 5.929, 21.962], [-6.431, 5.929, 21.962], [-1.871, 8.896, 21.962], [-6.431, 8.896, 21.962]]}, "run_times": ["search of a film's placings with PET-MAD (64 atoms): 66 s on 16 vCPUs (AMD EPYC).", "r²SCAN+rVV10 relaxation of a slab, 5 runs (32 to 64 atoms): 36 to 104 s each on 16 vCPUs (AMD EPYC)."]}